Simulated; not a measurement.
{"title": "On SrF₂(111), one Sr atom takes 2 Br in exchange for the surface's halide", "sort": "ligand exchange", "process": "A model of a step in thermal atomic layer etching. Materials and reagents are varied systematically, so this pair needn't be a known or workable etch.", "surface": "SrF₂(111). The reacting atom is one of the top Sr atoms, chosen for its low coordination. It starts with 7 F as neighbours, of which no F is terminal.", "notation": "Each energy is that of its equation's right side less the left, so it's negative where energy is released. What isn't in square brackets is a gas.", "series": [{"series": "On fluorides and fluorinated surfaces, a metal atom takes 2 Br in exchange for the surface's halide", "what_changes": "the surface", "here": "SrF₂(111)"}, {"series": "On the (111) face of a fluorite difluoride, a metal atom takes 2 Br in exchange for the surface's halide", "what_changes": "the compound", "here": "SrF₂"}, {"series": "On SrF₂(111), one Sr atom takes 2 of an anionic ligand in exchange for the surface's halide", "what_changes": "the ligand", "here": "Br"}, {"series": "On SrF₂(111), one Sr atom takes one Br after another", "what_changes": "their number", "here": 2}, {"series": "On fluorides and fluorinated surfaces, a metal atom takes as many Br as its valence", "what_changes": "the surface", "here": "SrF₂(111)"}], "method": {"slab": "The slab was cut from the crystal, at r²SCAN+rVV10's lattice, as a stoichiometric and nonpolar one whose ending the learned potential PET-MAD chose. Both its sides were relaxed in r²SCAN+rVV10 before its lowest atoms were held. For this record DFT relaxed all but the 18 held atoms of the slab's 81 (Sr₂₇F₅₄), in a periodic cell of 12.23 by 12.23 Å at 60° (1.29 nm²) that is 27.5 Å high.", "dft": "Plane-wave PAW DFT in our DFT code, with a cutoff of 570 eV (around which the plane waves fade out), the Γ point alone, Gaussian smearing of 0.02 eV and a dipole correction. Each gas is one molecule in a box, at the same cutoff. Structures were converged on r²SCAN+rVV10's own forces, to 0.03 eV/Å unless a doubt says otherwise, by our optimiser, in which a learned potential only chooses the next point. Each energy is then a single point with a search for lower electronic states, magnetic ones included. The values in HSE06-D3(BJ), rev-vdW-DF2, RPBE and ωB97M-V are such single points on r²SCAN+rVV10's structures, and not those methods' own minima or saddles. RPBE has no dispersion term, so can put a state that dispersion binds, as it does a large adsorbed molecule, far too high.", "search": "Each changed surface was searched with the potential PET-MAD-S 1.6, learned from r²SCAN without spin, with D3(BJ) added, in 144 to 480 relaxations from random starts, short hot dynamics, ligands placed anew and hops of anions. Only forms in which every ligand is whole and bonded to the reacting atom, and no other metal atom has moved by over 1.6 Å, were counted. Those counts include a deeper search, from new starts and with more moves of anions, for the surface with 2 Br on its Sr atom and 2 F fewer and the surface without its Sr atom and 2 F. The vacancy was also searched without the limit on moves, which gained 0.1 eV at most. Molecules' shapes and spins were searched with the learned potential OrbMol-v2. DFT relaxed the lowest one or few of each, and its own lowest is given. A lower form may exist.", "crystal": "The bulk crystal is SrF₂ in the space group Fm-3m, relaxed in r²SCAN+rVV10, with a 6×6×6 mesh of k-points."}, "known_errors": ["This sort missed our check against the temperatures at which chlorosilanes and TiCl₄ begin to etch fluoride powders, which tests only an order. Over 17 cases, the energy of an atom's whole removal from one flat face in r²SCAN+rVV10 put 28 of 38 like pairs (74%) in the measured order, where the mark was 75% and chance gives 50%. Those cases rest on seven slabs, and no other ligand or sort of surface was tested.", "A search with twice the effort and another seed led DFT to a form of one of the changed surfaces over 0.1 eV lower in 11 of 46 repeated cases (by up to 1.33 eV). Those repeats were made without any deeper search. On halides, slabs with 1.5 to 2.1 times the atoms changed 12 cases' energies by 0.076 eV on average (2.1% of their mean size), and by at most 0.22. VASP, on the same structures and where it found the same total moments, changed 26 cases' energies by 0.035 eV on average (1.3% of their mean size), and by at most 0.18. A finer k-mesh changed 24 cases' energies by 0.007 eV on average (0.2% of their mean size), and by at most 0.08.", "With two or more ligands on the atom, one search alone can miss a far lower form. ", "Molecules and crystals passed our check of the changes between like cases, against measured or tabulated enthalpies, which include the vibrations that these energies lack. r²SCAN+rVV10's mean errors, with their shares of the enthalpies' mean size, were 0.17 eV (5%) for 19 sublimations of halides, 0.10 eV (9%) for 13 gaseous dimers and adducts, 0.31 eV (33%) for 9 gas reactions that each exchange two to four F for Cl (half of it from InF₃ alone) and 0.33 eV (35%) for 4 reactions that form gaseous acetylacetonates. In the first two groups its values mostly lie above the enthalpies. On r²SCAN+rVV10's structures the four shares were 4, 8, 50 and 52% in HSE06-D3(BJ); 11, 10, 39 and 46% in rev-vdW-DF2; 43, 42, 41 and 53% in RPBE; 4, 5, 35 and 24% in ωB97M-V.", "Energies are electronic ones, extrapolated to no smearing, with no zero-point, thermal or entropy terms and no spin–orbit coupling. They hold for this slab and coverage, and the slab's size wasn't varied for this case.", "These are differences between minima. No barrier was calculated, nor any decomposition of the ligands, and each gas is the one written molecule, though some would condense or form larger ones."], "values": [{"quantity": "energy to take up the last ligand from its acid", "definition": "[the surface with 1 Br on its Sr atom and 1 F fewer] + HBr → [the surface with 2 Br on its Sr atom and 2 F fewer] + HF", "eV": {"r²SCAN+rVV10": -0.16, "HSE06-D3(BJ)": -0.36, "rev-vdW-DF2": -0.06, "RPBE": 0.07, "ωB97M-V": -0.2}, "agreement": "The 4 methods with dispersion agree on the sign, and span 0.30 eV, or 188% of r²SCAN+rVV10's value. RPBE, without dispersion, has the opposite sign to r²SCAN+rVV10."}, {"quantity": "energy for the atom to leave with its ligands", "definition": "[the surface with 2 Br on its Sr atom and 2 F fewer] → [the surface without its Sr atom and 2 F] + SrBr₂", "eV": {"r²SCAN+rVV10": 6.45, "HSE06-D3(BJ)": 6.55, "rev-vdW-DF2": 5.91, "RPBE": 4.41, "ωB97M-V": 6.53}, "agreement": "The 4 methods with dispersion agree on the sign, and span 0.64 eV, or 10% of r²SCAN+rVV10's value. RPBE, without dispersion, has the same sign as r²SCAN+rVV10."}, {"quantity": "energy for the atom to leave as its plain halide", "definition": "[the starting surface] → [the surface without its Sr atom and 2 F] + SrF₂", "eV": {"r²SCAN+rVV10": 6.8, "HSE06-D3(BJ)": 6.65, "rev-vdW-DF2": 6.22, "RPBE": 5.05, "ωB97M-V": 6.88}, "agreement": "The 4 methods with dispersion agree on the sign, and span 0.66 eV, or 10% of r²SCAN+rVV10's value. RPBE, without dispersion, has the same sign as r²SCAN+rVV10."}, {"quantity": "energy of the whole removal from this site", "definition": "[the starting surface] + 2 HBr → [the surface without its Sr atom and 2 F] + SrBr₂ + 2 HF", "eV": {"r²SCAN+rVV10": 5.98, "HSE06-D3(BJ)": 5.69, "rev-vdW-DF2": 5.66, "RPBE": 4.41, "ωB97M-V": 5.99}, "agreement": "The 4 methods with dispersion agree on the sign, and span 0.33 eV, or 6% of r²SCAN+rVV10's value. RPBE, without dispersion, has the same sign as r²SCAN+rVV10."}, {"quantity": "energy of the whole removal from the bulk crystal", "definition": "[one Sr atom's share of the bulk crystal] + 2 HBr → SrBr₂ + 2 HF", "eV": {"r²SCAN+rVV10": 3.82, "HSE06-D3(BJ)": 3.62, "rev-vdW-DF2": 3.64, "RPBE": 2.65, "ωB97M-V": 3.75}, "agreement": "The 4 methods with dispersion agree on the sign, and span 0.20 eV, or 5% of r²SCAN+rVV10's value. RPBE, without dispersion, has the same sign as r²SCAN+rVV10."}, {"quantity": "energy to take up the last ligand from another reagent", "definition": "[the surface with 1 Br on its Sr atom and 1 F fewer] + SiBr₄ → [the surface with 2 Br on its Sr atom and 2 F fewer] + SiFBr₃", "eV": {"r²SCAN+rVV10": -0.71, "HSE06-D3(BJ)": -0.77, "rev-vdW-DF2": -0.54, "RPBE": -0.39, "ωB97M-V": -0.73}, "agreement": "The 4 methods with dispersion agree on the sign, and span 0.23 eV, or 32% of r²SCAN+rVV10's value. RPBE, without dispersion, has the same sign as r²SCAN+rVV10."}, {"quantity": "energy of the whole removal from this site by that reagent", "definition": "[the starting surface] + 2 SiBr₄ → [the surface without its Sr atom and 2 F] + SrBr₂ + 2 SiFBr₃", "eV": {"r²SCAN+rVV10": 4.88, "HSE06-D3(BJ)": 4.88, "rev-vdW-DF2": 4.69, "RPBE": 3.5, "ωB97M-V": 4.92}, "agreement": "The 4 methods with dispersion agree on the sign, and span 0.23 eV, or 5% of r²SCAN+rVV10's value. RPBE, without dispersion, has the same sign as r²SCAN+rVV10."}], "notes": ["In the search for the surface with 2 Br on its Sr atom and 2 F fewer, the learned potential met a form 0.14 eV below its own lowest, in which a ligand was no longer bonded to the reacting atom, and which DFT didn't calculate. That form was passed over, so the state may be metastable."], "states": {"about": "All of these are r²SCAN+rVV10's, unless a key names another method. An atom's number is its place in the cell, and a bonded neighbour is any atom within about 1.3 times the sum of the covalent radii. A slab's gap and edges are those of the whole thin slab at its k-points, surface states and underside included, so they aren't the material's own. Where a molecule has no bound empty level, its LUMO is a state of its box. The dipole is the whole cell's, and is positive where its positive end is on top. Numbers differ from state to state. Positions are those of the reacting atom, its ligands and their bonded neighbours, or of the atoms around a vacancy, with the vacuum along +z.", "each": [{"state": "the starting surface", "formula": "Sr₂₇F₅₄", "bonded_neighbours_Å": {"Sr21": "F45 2.47, F70 2.49, F71 2.49, F65 2.49, F43 2.50, F63 2.50, F44 2.50"}, "bonds_that_tie_it_to_the_surface_Å": {"Sr21": [2.47, 2.49, 2.49, 2.49, 2.5, 2.5, 2.5]}, "bader_charges_e": {"Sr21": 1.72}, "gap_eV": {"r²SCAN+rVV10": 7.2, "HSE06-D3(BJ)": 8.32}, "band_edges_from_the_vacuum_eV": {"r²SCAN+rVV10": {"highest_filled": -8.15, "lowest_empty": -0.95}, "HSE06-D3(BJ)": {"highest_filled": -9.22, "lowest_empty": -0.9}}, "dipole_e_Å": 0.0, "positions_Å": "Sr21 10.19 3.53 13.45; F43 10.19 1.17 12.61; F44 12.23 4.70 12.61; F45 10.19 3.53 10.98; F63 8.15 4.70 12.61; F65 12.23 2.35 14.26; F70 10.19 5.88 14.25; F71 8.15 2.35 14.26"}, {"state": "the surface with 1 Br on its Sr atom and 1 F fewer", "formula": "Sr₂₇BrF₅₃", "bonded_neighbours_Å": {"Sr21": "F44 2.45, F70 2.45, F65 2.45, F45 2.48, F43 2.50, F63 2.50, Br81 3.11"}, "bonds_that_tie_it_to_the_surface_Å": {"Sr21": [2.45, 2.45, 2.45, 2.48, 2.5, 2.5]}, "ligands'_bonds_to_metal_atoms_Å": ["Br: Br81–Sr19 3.11, Br81–Sr21 3.11, Br81–Sr24 3.11"], "rise_from_its_starting_place_Å": 0.01, "bader_charges_e": {"Sr21": 1.7, "Br81": -0.81}, "gap_eV": {"r²SCAN+rVV10": 5.74, "HSE06-D3(BJ)": 6.31}, "dipole_e_Å": -0.35}, {"state": "the surface with 2 Br on its Sr atom and 2 F fewer", "formula": "Sr₂₇Br₂F₅₂", "bonded_neighbours_Å": {"Sr21": "F69 2.42, F44 2.45, F63 2.45, F45 2.50, F43 2.50, Br80 3.09, Br81 3.09"}, "bonds_that_tie_it_to_the_surface_Å": {"Sr21": [2.42, 2.45, 2.45, 2.5, 2.5]}, "ligands'_bonds_to_metal_atoms_Å": ["Br: Br80–Sr21 3.09, Br80–Sr25 3.06, Br80–Sr27 3.10", "Br: Br81–Sr19 3.06, Br81–Sr21 3.09, Br81–Sr24 3.09"], "rise_from_its_starting_place_Å": 0.03, "bader_charges_e": {"Sr21": 1.67, "Br80": -0.8, "Br81": -0.8, "sum over the ligands": -1.61}, "gap_eV": {"r²SCAN+rVV10": 5.42, "HSE06-D3(BJ)": 5.97}, "band_edges_from_the_vacuum_eV": {"r²SCAN+rVV10": {"highest_filled": -7.23, "lowest_empty": -1.81}, "HSE06-D3(BJ)": {"highest_filled": -7.74, "lowest_empty": -1.78}}, "dipole_e_Å": -0.66, "positions_Å": "Sr19 6.04 3.58 13.44; Sr21 10.19 3.62 13.48; Sr24 8.15 -0.09 13.47; Sr25 14.34 3.58 13.45; Sr27 12.22 -0.09 13.47; F43 10.19 1.25 12.68; F44 12.25 4.64 12.62; F45 10.19 3.54 10.98; F63 8.14 4.64 12.63; F69 10.19 5.92 14.20; Br80 12.29 2.36 15.36; Br81 8.09 2.36 15.36"}, {"state": "HBr", "formula": "HBr", "bonded_neighbours_Å": {"H1": "Br2 1.42"}, "bader_charges_e": {"H1": 0.13, "Br2": -0.13}}, {"state": "HF", "formula": "HF", "bonded_neighbours_Å": {"H1": "F2 0.92"}, "bader_charges_e": {"H1": 0.72, "F2": -0.72}}, {"state": "the surface without its Sr atom and 2 F", "formula": "Sr₂₆F₅₂", "other_starts_relaxed_by_dft_lie_higher_by_eV": [0.28, 0.48], "bonded_neighbours_Å": {"F62": "Sr20 2.35, Sr19 2.44, Sr18 2.46", "F42": "Sr26 2.36, Sr23 2.44, Sr8 2.46", "F43": "Sr21 2.41, Sr24 2.41, Sr9 2.51", "F44": "Sr9 2.38, Sr18 2.38, Sr8 2.38", "F68": "Sr19 2.34, Sr23 2.34", "Sr20": "F62 2.35, F50 2.39, F51 2.41, F69 2.43, F52 2.46, F65 2.49", "Sr26": "F42 2.36, F50 2.38, F53 2.41, F63 2.43, F56 2.46, F65 2.48", "Sr24": "F58 2.36, F61 2.40, F43 2.41, F67 2.44, F56 2.46, F64 2.47"}, "gap_eV": {"r²SCAN+rVV10": 5.98, "HSE06-D3(BJ)": 7.01}, "dipole_e_Å": 0.24, "positions_Å": "Sr20 8.00 7.05 13.36; Sr24 8.29 14.25 13.37; Sr26 6.03 10.44 13.36; F42 4.12 11.61 12.62; F43 6.28 15.40 12.67; F44 10.20 3.54 10.73; F62 8.04 4.81 12.62; F68 7.66 2.07 14.63"}, {"state": "SrBr₂", "formula": "SrBr₂", "bonded_neighbours_Å": {"Sr1": "Br3 2.76, Br2 2.76"}, "bader_charges_e": {"Sr1": 1.63, "Br2": -0.82, "Br3": -0.82}, "homo_lumo_gap_eV": {"r²SCAN+rVV10": 4.42, "HSE06-D3(BJ)": 4.62}, "positions_Å": "Sr1 7.70 8.44 8.91; Br2 8.71 7.68 6.46; Br3 7.55 7.97 11.62"}, {"state": "SrF₂", "formula": "SrF₂", "bonded_neighbours_Å": {"Sr1": "F3 2.11, F2 2.11"}, "bader_charges_e": {"Sr1": 1.68, "F3": -0.84}}, {"state": "SiBr₄", "formula": "SiBr₄", "bonded_neighbours_Å": {"Si1": "Br4 2.19, Br3 2.19, Br5 2.19, Br2 2.19"}, "bader_charges_e": {"Si1": 2.72, "Br5": -0.68}}, {"state": "SiFBr₃", "formula": "SiBr₃F", "bonded_neighbours_Å": {"Si1": "F2 1.58, Br3 2.18, Br4 2.18, Br5 2.18"}, "bader_charges_e": {"Si1": 2.94, "F2": -0.86, "Br5": -0.69}}]}, "run_times": ["r²SCAN+rVV10 relaxation in our DFT code, with the learned potential PET-MAD choosing the steps, 9 runs (78 to 81 atoms): 25 to 84 s each on 16 vCPUs (AMD EPYC, Intel Xeon).", "r²SCAN+rVV10 single point in our DFT code, with a search for lower electronic states, 9 runs (78 to 81 atoms): 33 to 55 s each on 16 vCPUs (AMD EPYC).", "search for low forms with the learned potential PET-MAD and D3(BJ), 7 runs (78 to 81 atoms): 645 to 2,594 s each on 16 vCPUs (AMD EPYC, Intel Xeon).", "search for low forms with the learned potential PET-MAD and D3(BJ) (81 atoms): 1,567 s on 32 vCPUs (AMD EPYC).", "rev-vdW-DF2 single point in our DFT code, with a search for lower electronic states, 5 runs (78 to 81 atoms): 29 to 116 s each on 16 vCPUs (AMD EPYC, Intel Xeon).", "RPBE single point in our DFT code, with a search for lower electronic states, 5 runs (78 to 81 atoms): 20 to 58 s each on 16 vCPUs (AMD EPYC, Intel Xeon 6975P-C).", "HSE06-D3(BJ) single point in our DFT code, with a search for lower electronic states, 3 runs (78 to 81 atoms): 13 to 14 s each on one H200.", "ωB97M-V single point in our DFT code, with a search for lower electronic states, 2 runs (78 to 81 atoms): 20 to 23 s each on one H200.", "HSE06-D3(BJ) single point in our DFT code, with a search for lower electronic states (81 atoms): 221 s on 16 vCPUs (Intel Xeon 6975P-C).", "ωB97M-V single point in our DFT code, with a search for lower electronic states (81 atoms): 1,127 s on 16 vCPUs (AMD EPYC 9755).", "HSE06-D3(BJ) single point in our DFT code, with a search for lower electronic states (81 atoms): 16 s on one H100.", "ωB97M-V single point in our DFT code, with a search for lower electronic states, 2 runs (78 to 81 atoms): 22 to 24 s each on one H100.", "search for a molecule's low forms with the learned potential OrbMol-v2, 6 runs (2 to 5 atoms): 8 to 16 s each on 8 vCPUs (AMD EPYC, Intel Xeon).", "r²SCAN+rVV10 relaxation of a molecule in our DFT code, with the learned potential OrbMol-v2 choosing the steps, 6 runs (2 to 5 atoms): 12 to 32 s each on 16 vCPUs (AMD EPYC).", "r²SCAN+rVV10 single point of a molecule in our DFT code, with a search for lower electronic states, 6 runs (2 to 5 atoms): 29 to 37 s each on 8 vCPUs (AMD EPYC).", "rev-vdW-DF2 single point of a molecule in our DFT code, with a search for lower electronic states, 6 runs (2 to 5 atoms): 18 to 41 s each on 8 vCPUs (AMD EPYC, AMD EPYC 9755).", "RPBE single point of a molecule in our DFT code, with a search for lower electronic states, 6 runs (2 to 5 atoms): 9 to 18 s each on 8 vCPUs (AMD EPYC, AMD EPYC 9755).", "HSE06-D3(BJ) single point of a molecule in our DFT code, with a search for lower electronic states, 3 runs (2 to 3 atoms): 19 to 25 s each on 8 vCPUs (AMD EPYC).", "ωB97M-V single point of a molecule in our DFT code, with a search for lower electronic states, 3 runs (2 to 3 atoms): 59 to 75 s each on 8 vCPUs (AMD EPYC).", "HSE06-D3(BJ) single point of a molecule in our DFT code, with a search for lower electronic states (3 atoms): 39 s on 16 vCPUs (Intel Xeon).", "ωB97M-V single point of a molecule in our DFT code, with a search for lower electronic states (3 atoms): 118 s on 16 vCPUs (Intel Xeon).", "HSE06-D3(BJ) single point of a molecule in our DFT code, with a search for lower electronic states, 2 runs (5 atoms): 11 s each on one H200.", "ωB97M-V single point of a molecule in our DFT code, with a search for lower electronic states (5 atoms): 17 s on one H100.", "ωB97M-V single point of a molecule in our DFT code, with a search for lower electronic states (5 atoms): 17 s on one H200.", "r²SCAN+rVV10 single point of the bulk crystal in our DFT code, with a search for lower electronic states (3 atoms): 4 s on 16 vCPUs (AMD EPYC).", "rev-vdW-DF2 single point of the bulk crystal in our DFT code, with a search for lower electronic states (3 atoms): 4 s on 16 vCPUs (AMD EPYC).", "RPBE single point of the bulk crystal in our DFT code, with a search for lower electronic states (3 atoms): 3 s on 16 vCPUs (AMD EPYC).", "HSE06-D3(BJ) single point of the bulk crystal in our DFT code, with a search for lower electronic states (3 atoms): 30 s on 16 vCPUs (AMD EPYC).", "ωB97M-V single point of the bulk crystal in our DFT code, with a search for lower electronic states (3 atoms): 18 s on one H200."]}